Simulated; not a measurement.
{"formula": "Cu2GeS3", "space_group": "Cc", "property": "surface energy and band edges", "of": {"face": "(1 1 0)", "terminations": ["half a plane of Cu, with S at 0.62 Å, Cu at 0.90 Å, S at 1.52 Å and Cu at 1.78 Å beneath it as cut", "half a plane of Cu, with S at 0.26 Å, Cu at 0.92 Å, S at 1.13 Å and Ge at 1.86 Å beneath it as cut"]}, "method": {"name": "r²SCAN on a slab", "program": "dft"}, "notes": ["The cut leaves half of one plane on each side, and a face that ends in a whole plane can have very different values.", "The cut breaks 12.2 Cu–S (2.28 to 2.30 Å) bonds per nm², for the two new faces together.", "The slab's two sides differ, so its energy and stress are their means, and any pair of numbers is in the order of the terminations.", "The slab is bare and stoichiometric. A learned potential (PET-OMat) chose its cut.", "The remaining notes are on the crystal's structure and ground state.", "r²SCAN puts Cu's and Ag's filled d levels too high, so such a compound's gap is typically 0.6 to 1.1 eV too narrow, and can close."], "caution": "Some of these results are doubtful; see the notes after them.", "structure": {"cell": {"a": 6.423, "b": 11.212, "c": 6.443, "beta": 109.04}, "sites": [["Cu", "4a", 0, 0.0847, 0], ["Cu", "4a", 0.0039, 0.2523, 0.4994], ["Ge", "4a", 0.0199, 0.4125, 0.0187], ["S", "4a", 0.3793, 0.0823, 0.1329], ["S", "4a", 0.3806, 0.2471, 0.626], ["S", "4a", 0.3839, 0.4155, 0.1242]], "relaxed_in": "r²SCAN", "starting_structure": "a calculated one from the Materials Project", "slab": {"atoms": 72, "thickness_A": 16.0, "surface_cell": {"a": 8.35, "b": 9.84, "gamma": 90.2}}}, "values": {"mean_surface_energy_J_per_m2": null, "ionisation_energy_eV": null, "electron_affinity_eV": null}, "ground_state": {"method": "r²SCAN", "program": "dft", "energy_above_hull_meV_per_atom": 9, "magnetic_order": "none"}, "notes_on_the_results": {"notes": ["As cut, the slab seems to have an electric field inside, from a polar cut or from charge that passes between its sides, and it wasn't relaxed. Another termination of this face needn't have one. Such a field tilts a slab's levels, and makes its energy depend on its thickness. So its figures are unreliable, and none is given as a value."], "on_the_method": {"known_error": "None applies, since it gives no value."}}, "run_times": {"this_property": ["The learned potential PET-OMat, screening and relaxations of candidate slabs, 5 runs (at most 128 atoms): from 33 s (1 face) to 10 min (15 faces) on 16 vCPUs (AMD EPYC), summing to 15 min.", "r²SCAN single point, 24 runs: from 22 s (24 atoms, 25 k-points, cell with vacuum) to 17 min (72 atoms, 48 k-points, cell with vacuum) on 16 vCPUs, summing to 81 min.", "r²SCAN single point, 7 runs: from 34 s (12 atoms, 150 k-points) to 63 s (12 atoms, 175 k-points) on 4 vCPUs (AMD EPYC), summing to 5.2 min.", "r²SCAN single point (120 atoms, 40 k-points, cell with vacuum): 25 min on 32 vCPUs (AMD EPYC).", "r²SCAN relaxation in a fixed cell, 6 runs (cell with vacuum): from 60 s (24 atoms, 16 k-points, 5 steps) to 7.1 min (60 atoms, 12 k-points, 5 steps) on 16 vCPUs (AMD EPYC), summing to 18 min.", "r²SCAN single point with band energies, 3 runs (bands at 20 k-points, cell with vacuum): from 1.9 min (36 atoms, 25 k-points) to 6.7 min (60 atoms, 20 k-points) on 16 vCPUs (AMD EPYC), summing to 11 min.", "r²SCAN single point with band energies, 2 runs (12 atoms, bands at 1 k-point): 12 s (80 k-points) and 30 s (100 k-points) on 4 vCPUs (AMD EPYC).", "HSE06 single point with band energies (12 atoms, 80 k-points, bands at 3 k-points): 2.2 min on 16 vCPUs (AMD EPYC).", "HSE06 single point, 3 runs (9 k-points, cell with vacuum): from 3.0 min (24 atoms) to 13 min (36 atoms) on 16 vCPUs (AMD EPYC), summing to 20 min.", "Together these used 53 vCPU-hours.", "These runs were for 8 cuts of its faces together."]}}